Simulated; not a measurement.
{"formula": "Mg3Zr2TiN6", "space_group": "C2/m", "property": "Seebeck coefficient against doping and temperature", "of": {"carriers": "holes"}, "method": {"name": "Boltzmann equation at a constant relaxation time, on r²SCAN's bands with spin–orbit coupling", "program": "The DFT code and BoltzTraP2 26.3.1", "known_error": "In our only tests with gaps over 1 eV in r²SCAN, on three oxides and TiCoSb, whose gaps reach 2.2 eV, it fell short of all 14 measured coefficients, typically by a third."}, "notes": ["BoltzTraP2 interpolated the bands from 561 k-points that symmetry leaves distinct, and misses further points near the edges by about 2 meV.", "Each mass is that of one parabolic band with as many holes and the same conductivity or Seebeck coefficient. Those are of the holes alone, and count the undoped crystal's own among them.", "The values without an axis are for grains of all orientations side by side. In so low a symmetry the axes are the conductivity's principal ones, which are found anew at each doping and temperature.", "While one sign of carrier conducts, the coefficient depends on how the relaxation time changes with energy, and not on its length. The second set of values has scattering in proportion to the density of states, which in doped crystals missed measurements by more, nearly always falling short, and sometimes had the wrong sign.", "Doping only moves the Fermi level in the static crystal's bands, which is crude at 10²¹ per cm³. Phonon drag and polarons are left out, and whether the crystal can be so doped or so heated isn't calculated."], "caution": "Some of these results are doubtful; see the notes after them.", "values": {"net_doping_per_cm3": [1e+18, 1e+19, 1e+20, 1e+21], "seebeck_coefficient_microvolt_per_K": {"300 K": [537, 346, 189, 78], "600 K": [684, 487, 297, 134], "900 K": [638, 548, 354, 171]}, "seebeck_coefficient_with_scattering_by_density_of_states_microvolt_per_K": {"300 K": [412, 222, 73, 55], "600 K": [560, 364, 185, 87], "900 K": [449, 448, 261, 116]}, "seebeck_coefficient_by_axis_microvolt_per_K": {"best conducting": {"300 K": [507, 316, 160, 75], "600 K": [662, 466, 280, 124], "900 K": [638, 540, 347, 185]}, "second": {"300 K": [535, 342, 175, 78], "600 K": [679, 482, 293, 135], "900 K": [625, 555, 361, 171]}, "third": {"300 K": [630, 437, 263, 81], "600 K": [719, 521, 322, 142], "900 K": [652, 551, 353, 156]}}, "conductivity_over_relaxation_time_1e18_per_ohm_m_s": {"300 K": [0.038, 0.38, 3.4, 27], "600 K": [0.03, 0.3, 2.9, 27], "900 K": [0.03, 0.28, 2.7, 26]}, "conductivity_over_relaxation_time_by_axis_1e18_per_ohm_m_s": {"best conducting": {"300 K": [0.055, 0.53, 4.3, 30], "600 K": [0.035, 0.34, 3.2, 28], "900 K": [0.032, 0.29, 2.8, 26]}, "second": {"300 K": [0.041, 0.41, 3.7, 25], "600 K": [0.031, 0.31, 2.9, 26], "900 K": [0.031, 0.28, 2.7, 26]}, "third": {"300 K": [0.019, 0.19, 2.3, 24], "600 K": [0.026, 0.26, 2.7, 26], "900 K": [0.028, 0.26, 2.6, 25]}}, "undoped_seebeck_coefficient_microvolt_per_K": {"600 K": -304, "900 K": -213}, "undoped_seebeck_coefficient_with_scattering_by_density_of_states_microvolt_per_K": {"600 K": -564, "900 K": -429}, "undoped_seebeck_coefficient_by_axis_microvolt_per_K": {"best conducting": {"600 K": -405, "900 K": -278}, "second": {"600 K": -291, "900 K": -208}, "third": {"600 K": -176, "900 K": -131}}, "undoped_conductivity_over_relaxation_time_1e18_per_ohm_m_s": {"600 K": 0.00022, "900 K": 0.016}, "undoped_conductivity_over_relaxation_time_by_axis_1e18_per_ohm_m_s": {"best conducting": {"600 K": 0.00025, "900 K": 0.018}, "second": {"600 K": 0.00023, "900 K": 0.016}, "third": {"600 K": 0.00017, "900 K": 0.013}}, "undoped_carriers_of_each_sign_per_cm3": {"600 K": 2500000000000000.0, "900 K": 2e+17}, "fermi_level_below_the_valence_band_top_eV": {"300 K": [-0.08, -0.02, 0.05, 0.17], "600 K": [-0.25, -0.13, -0.01, 0.16], "900 K": [-0.45, -0.27, -0.09, 0.13]}, "conductivity_mass_in_electron_masses": {"300 K": [0.73, 0.75, 0.82, 1.1], "600 K": [0.93, 0.93, 0.96, 1.1], "900 K": [1.0, 1.0, 1.0, 1.1]}, "seebeck_mass_in_electron_masses": {"300 K": [1.4, 1.5, 1.9, 2.7], "600 K": [2.2, 2.2, 2.3, 2.6], "900 K": [2.4, 2.4, 2.4, 2.5]}, "highest_power_factor_over_relaxation_time_1e10_W_per_m_K2_s": {"300 K": 17, "600 K": 47, "900 K": 75}, "doping_at_that_power_factor_per_cm3": {"300 K": 6e+20, "600 K": 1e+21, "900 K": 1e+21}, "seebeck_coefficient_at_that_power_factor_microvolt_per_K": {"300 K": 104, "600 K": 136, "900 K": 171}, "gap_of_these_bands_eV": 1.09}, "structure": {"cell": {"a": 13.66, "b": 3.15, "c": 6.25, "beta": 102.65}, "sites": [["Mg", "2a", 0, 0, 0], ["Mg", "4i", 0.3379, 0, 0.6682], ["Zr", "4i", 0.3354, 0, 0.1729], ["Ti", "2c", 0, 0, 0.5], ["N", "4i", 0.1583, 0, 0.5819], ["N", "4i", 0.1676, 0, 0.0782], ["N", "4i", 0.4985, 0, 0.2684]], "relaxed_in": "r²SCAN", "starting_structure": "a calculated one from the Alexandria database"}, "ground_state": {"method": "r²SCAN", "program": "dft", "energy_above_hull_meV_per_atom": 31, "magnetic_order": "none"}, "notes_on_the_results": {"notes": ["The undoped crystal's own electrons and holes change the coefficient by 10 μV/K or more up to 10¹⁸ per cm³ at 900 K, and the second set's often at heavier doping and lower temperature too. Those values hang on the gap, and on giving electrons and holes the same relaxation time. r²SCAN usually makes a gap too narrow. HSE06 gives these bands a gap of 1.72 eV.", "The bands have a gap of 1.09 eV, against a gap of 1.09 eV without spin–orbit coupling.", "Within 0.3 eV of their top, the valence bands have maxima at Γ (one valley) and at Γ (one valley, 0.04 eV lower).", "The undoped values hang on the gap, and the coefficient above all on the assumption that electrons and holes have the same relaxation time. At 600 K they hold only for a perfect crystal, since a real one's defects can outnumber so few carriers. At 600 K the coefficient can be tens of μV/K off, since the sums count no state over 18 kT from the Fermi level. At 300 K the gap is too wide for the sums to give them.", "The highest power factor is sought among the dopings of 10¹⁷ to 10²¹ per cm³ that give the coefficient the carriers' own sign, and leave the Fermi level within 0.5 eV of the gap. At 900 K it is still rising at one of those limits.", "The remaining notes are on the crystal's structure and ground state.", "At its size, the gap in r²SCAN is typically 20 to 40% too narrow, by our tests, and can be under half the real one."]}, "run_times": {"this_property": ["r²SCAN+SOC single point with band energies, 3 runs (12 atoms, 80 k-points): from 10 s (bands at 82 k-points) to 55 s (bands at 261 k-points) on 16 vCPUs, summing to 83 s.", "BoltzTraP2, band interpolation and Boltzmann transport (12 atoms, 8 bands, 561 irreducible k-points): 7 s on 4 vCPUs (AMD EPYC).", "BoltzTraP2, band interpolation and search for valleys (12 atoms, 8 bands, 561 irreducible k-points): 5 s on 4 vCPUs (AMD EPYC).", "Together these used 23 vCPU-minutes."]}}